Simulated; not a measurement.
{"formula": "TbMn6Sn6", "space_group": "P6/mmm", "property": "plasma frequency and Fermi velocity", "method": {"name": "r²SCAN", "program": "Our DFT code and BoltzTraP2 26.3.1", "known_error": "In our tests on 28 metals, its plasma frequencies missed the measured ones by 13% in the median and were mostly too high, most of all in the magnets Fe and FeSn, at 1.7 and 2.6 times the measured."}, "notes": ["BoltzTraP2 interpolated the bands from 3000 irreducible k-points. The sums over the Fermi surface are at 300 K, without spin–orbit coupling. The plasma frequency is Drude's, unscreened. All electrons are taken to have one mean free path λ, which isn't calculated. Correlations that make electrons heavier are left out.", "These are the figures of the magnetic order that is given, and can change much with that order.", "The remaining notes are on the crystal's structure and ground state.", "Tb is calculated as trivalent, with its 4f electrons held in the core, so their moment and levels are left out. Its PAW file is pslibrary's, regenerated with an added f projector that was set by agreement with VASP.", "The ground state's values with spin–orbit coupling are our DFT code's without it, plus the changes that VASP finds in r²SCAN, since our DFT code can't add it with our PAW files that hold 4f electrons in the core.", "r²SCAN can give a metal moments that are too large, or that the real one lacks, and can choose the wrong order.", "r²SCAN's large moments on Mn made several metals' volumes over 5% too large in our tests."], "caution": "The crystal's structure or ground state is in some doubt; see the notes after the results.", "structure": {"cell": {"a": 5.685, "c": 9.143}, "sites": [["Tb", "1a", 0, 0, 0], ["Mn", "6i", 0.5, 0, 0.2469], ["Sn", "2c", "1/3", "2/3", 0], ["Sn", "2d", "1/3", "2/3", 0.5], ["Sn", "2e", 0, 0, 0.3358]], "relaxed_in": "r²SCAN", "starting_structure": "a measured one from the Crystallography Open Database"}, "values": {"plasma_frequency_eV": 3.7, "rms_fermi_velocity_1e5_m_per_s": 4.11, "resistivity_times_mean_free_path_1e-16_ohm_m2": 17.6, "lowest_plasma_frequency_eV": 3.24, "highest_plasma_frequency_eV": 3.91, "resistivity_times_mean_free_path_along_best_axis_1e-16_ohm_m2": 15.1, "resistivity_times_mean_free_path_along_worst_axis_1e-16_ohm_m2": 25.9, "spin_polarisation_of_current_percent": 42}, "ground_state": {"method": "r²SCAN", "program": "our DFT code", "energy_above_hull_meV_per_atom": 5, "magnetic_order_without_4f_moments": "ferromagnetic", "kind_of_order_is_decided_in_this_method": false}, "notes_on_the_results": {"notes": ["The plasma frequency is 3.91 eV in the ab plane and 3.24 along c, with a root mean square of 3.70.", "The resistivity times λ is 15.1 × 10⁻¹⁶ Ω m² in the ab plane and 25.9 along c, with a harmonic mean of 17.6.", "The mean plasma frequency is 3.12 eV for the majority spin and 2.00 eV for the minority spin, which add in squares. In these sums the two spins have 0.22 and 0.39 states per eV and atom, with root-mean-square velocities of 5.82 and 2.76 × 10⁵ m/s. With one relaxation time, the current's spin polarisation is 42%, in favour of the majority spin.", "The remaining notes are on the crystal's structure and ground state.", "Its volume ends 7% larger than in the measured structure from which it began, which is beyond the usual error.", "The magnetic order is undecided, since the lowest states are too close to rank with confidence."]}, "run_times": {"this_property": ["Our DFT code, r²SCAN single point with band energies, 19 runs (13 atoms, 600 k-points, spin-polarised): from 26 s (bands at 30 k-points) to 79 s (bands at 448 k-points) on 16 vCPUs (AMD EPYC), summing to 17 min.", "BoltzTraP2, band interpolation and Boltzmann transport, 6 runs (13 atoms): from 11 s (15 bands, 30 irreducible k-points) to 92 s (16 bands, 3,000 irreducible k-points) on 4 vCPUs, summing to 2.8 min.", "Together these used 4.8 vCPU-hours."]}}